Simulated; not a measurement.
{"formula": "La8Ni2C", "space_group": "C2/m", "property": "magnetic ground state among collinear orders", "method": {"name": "r²SCAN", "program": "dft", "known_error": "On metals with no moment on V to Ni or in an f shell in our tests, it told rightly whether a magnet has a net moment or is an antiferromagnet in 4 of 7, gave moments to 7 of 18 that have no magnetic order, and made weak magnets' moments several times too large. Its competing phases and elements may have used any of our builds. Put on one zero, their energies agreed within 0.13 meV per atom in nine of ten, but about one magnetic run in fifty ended in another state."}, "notes": ["The moments are spins alone, and a site's is that within a sphere whose radius is about 0.4 of its atom's shortest bond.", "A label such as La2 counts that element's sites, in the structure's order."], "caution": "Some of these results are doubtful; see the notes after them.", "structure": {"cell": {"a": 19.538, "b": 3.816, "c": 8.951, "beta": 92.44}, "sites": [["La", "4i", 0.1023, 0, 0.5361], ["La", "4i", 0.1342, 0, 0.9636], ["La", "4i", 0.2731, 0, 0.6742], ["La", "4i", 0.4831, 0, 0.8024], ["Ni", "4i", 0.3366, 0, 0.2791], ["C", "2a", 0, 0, 0]], "relaxed_in": "r²SCAN", "starting_structure": "a calculated one from the Alexandria database"}, "values": {"magnetic_order": "ferromagnetic", "kind_of_order_is_decided_in_this_method": true, "net_moment_μB_per_formula_unit": 1.04, "magnetisation_T": 0.036, "site_moments_μB": {"La2": 0.1, "La3": -0.09, "La4": 0.08}, "spin_polarisation_at_fermi_level_percent": -1, "list_of_orders": [{"order": "parallel spins", "energy_meV_per_magnetic_atom": 0}, {"order": "no moments", "energy_meV_per_magnetic_atom": 10.0}]}, "ground_state": {"method": "r²SCAN", "program": "dft", "energy_above_hull_meV_per_atom": 43}, "notes_on_the_results": {"notes": ["By their coarse meshes of k-points, the list's energies can be several meV off.", "The polarisation is averaged over about 0.1 eV, and is negative since it favours the minority spin.", "DFT often gives a metal weak moments that the real one lacks, so this one's may not be real.", "This is the lowest state found from 11 collinear starts. The list's distances and energies, per magnetic atom, are from rougher runs with fewer k-points, on the structure relaxed from parallel spins. With the two compared states relaxed and with the full k-points, the best other state lies 6.9 meV per magnetic atom higher. The atoms that count as magnetic here are 3/4 of the La."]}}